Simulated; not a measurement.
{"material": "amorphous Ta₇₇Si₂₃ oxide", "family": "optical oxide films and glasses", "design": {"base": "Ta", "second": "Si", "second_percent": 23, "third": null, "third_percent": 0, "fourth": null, "fourth_percent": 0}, "nominal_atomic_percent": {"O": 70.46, "Si": 6.79, "Ta": 22.75}, "method": "One cell of this glass, which learned potentials quenched from the melt and DFT then relaxed. One cell's values scatter about the glass's. Springs kept the hot anions from pairing. So fast a quench leaves more disorder than a real glass has, and the composition may really crystallise or unmix. VASP then calculated the cells in r²SCAN+rVV10 at one k-point, without spin. A cell counts as relaxed if no force is over 0.15 eV/Å. A learned potential proposes how the ions follow a strain or a field, and directions in which it slides are pinned. That can leave one cell's modulus a fifth too high. The moduli are Voigt's averages, an upper bound. Neighbours are counted within 1.32 times the cation's usual distance to its three nearest anions, and their means are over the cations. The mean bond length averages each kind of bond's median. The formation energy is from the elements' crystals and molecules, whose runs had their own cutoff and k-meshes, with no correction. The electrons' responses are plain r²SCAN's. The spectrum is of independent electrons on a finer mesh, with the empty bands raised by HSE06's shift. Tauc's line is fitted where α is 30,000 to 200,000 per cm, and no gap is given where it ends well below the cells' lowest transitions. The index is at 633 nm, from ε∞ in a finite field, with that spectrum's dispersion.", "check_against_measurements": {"summary": "Against measurements on dense films and bulk glasses of oxides and oxynitrides, this method's mean error, and its root-mean-square error in a change, were: density 1% low and 5% (45 cases); Young's modulus 18% low and 21% (29 cases); index 1% high and 3% (34 cases); dielectric constant κ 3% low and 37% (76 cases); Tauc gap 13% low and 23% (31 cases, and 1 with no value). Over amorphous materials of all sorts, they were 1% high and 2% for 50 bond lengths, and 1% high and 13% for 53 coordination numbers. No formation energy or thermal conductivity was compared.", "properties": {"density": {"bar": "met", "least_change_taken_as_resolved": "12%"}, "Young's modulus": {"bar": "missed, with an error in a change of 21% (23% among films), against a bar of 11% and 64% for predicting no change", "least_change_taken_as_resolved": "26%"}, "refractive index": {"bar": "missed, with an error in a change of 4.1% among films, against a bar of 3.5% and 19% for predicting no change", "least_change_taken_as_resolved": "7%"}, "dielectric constant κ": {"bar": "missed, with an error in a change of 37% (45% among films), against a bar of 15% and 90% for predicting no change", "least_change_taken_as_resolved": "57%"}, "Tauc gap": {"bar": "missed, with an error in a change of 23%, against a bar of 9% and 39% for predicting no change", "least_change_taken_as_resolved": "26%"}, "mean bond length": {"bar": "missed, with an error in a change of 2.7% among films, against a bar of 2% and 22% for predicting no change", "least_change_taken_as_resolved": "4%"}, "mean coordination number": {"bar": "missed, with an error in a change of 13% (15% among films), against a bar of 10% and 69% for predicting no change", "least_change_taken_as_resolved": "17%"}}}, "atoms_in_the_cell": {"O": 69, "Si": 7, "Ta": 22}, "density_g_per_cm3": 5.99, "youngs_modulus_gpa": 80.682, "mean_coordination": 5.069, "mean_bond_length_angstrom": 1.875, "formation_energy_ev_per_atom": -2.993, "static_dielectric_constant": 14.825, "refractive_index": 1.921, "tauc_gap_ev": 4.796, "bulk_modulus_gpa": 54.687, "shear_modulus_gpa": 32.167, "electronic_dielectric_constant": 3.556, "hse06_gap_between_levels_at_gamma_ev": 4.745, "failures": [], "structure_from_the_learned_potential": {"cubic_cell_side_angstrom": 11.425, "positions_angstrom": {"O": [[10.046, 1.745, 3.407], [5.433, 6.348, 11.291], [7.649, 5.363, 11.388], [10.493, 3.766, 0.731], [0.616, 4.33, 2.776], [4.31, 5.09, 1.548], [3.677, 2.134, 2.309], [1.423, 10.934, 0.266], [10.421, 0.832, 11.313], [1.961, 6.457, 0.907], [1.888, 3.863, 0.677], [4.381, 3.781, 7.815], [10.784, 6.493, 1.916], [3.387, 1.586, 11.28], [10.648, 2.927, 9.503], [2.098, 5.05, 5.957], [8.63, 11.004, 2.906], [0.058, 8.434, 3.571], [7.942, 2.624, 10.244], [5.49, 1.887, 9.595], [11.315, 10.003, 9.587], [6.426, 4.363, 6.24], [4.965, 2.072, 4.886], [5.36, 10.199, 9.795], [1.053, 1.46, 2.182], [6.757, 0.528, 11.351], [6.445, 5.227, 8.69], [8.801, 6.666, 9.359], [5.473, 7.534, 8.961], [0.019, 7.646, 8.376], [4.478, 4.689, 4.321], [4.582, 6.142, 6.82], [5.879, 3.16, 0.476], [8.854, 10.175, 0.381], [5.47, 10.379, 4.427], [2.23, 7.102, 4.292], [8.195, 10.577, 9.034], [10.814, 3.67, 5.053], [10.044, 5.272, 7.316], [0.722, 4.82, 8.402], [6.699, 4.129, 2.872], [10.094, 9.836, 7.275], [3.306, 1.384, 7.669], [7.655, 10.89, 6.421], [3.546, 10.995, 2.379], [3.18, 0.248, 5.102], [6.734, 9.49, 1.834], [7.702, 2.439, 4.54], [9.105, 8.453, 2.403], [3.92, 4.038, 10.407], [4.266, 8.171, 1.878], [7.192, 8.385, 10.692], [6.252, 0.998, 2.855], [11.339, 6.389, 5.302], [6.565, 6.655, 2.336], [1.853, 2.6, 9.504], [8.434, 2.197, 1.31], [7.158, 8.445, 4.529], [4.922, 9.344, 7.058], [0.953, 11.238, 6.974], [1.535, 2.18, 4.768], [11.203, 8.928, 0.984], [0.965, 8.668, 6.015], [3.464, 8.133, 10.53], [4.745, 7.488, 4.453], [0.743, 2.698, 7.148], [7.622, 8.635, 7.284], [11.229, 5.749, 10.68], [2.424, 9.279, 8.345]], "Si": [[0.79, 7.636, 4.772], [0.626, 3.2, 8.704], [5.468, 4.924, 7.448], [8.54, 9.97, 7.518], [8.324, 9.772, 1.917], [6.527, 2.062, 10.826], [10.661, 8.05, 2.245]], "Ta": [[9.649, 2.518, 11.112], [6.116, 3.492, 4.611], [0.608, 9.448, 7.685], [0.188, 4.769, 6.28], [3.648, 3.412, 0.788], [4.615, 0.512, 3.729], [8.184, 1.431, 2.966], [0.429, 5.212, 1.005], [2.498, 0.7, 1.316], [6.443, 9.484, 5.941], [4.295, 8.945, 8.875], [11.072, 10.454, 11.298], [3.711, 7.03, 0.56], [2.052, 1.141, 6.31], [7.167, 10.25, 10.544], [6.329, 5.043, 1.255], [6.966, 6.586, 9.937], [0.221, 2.698, 3.555], [3.579, 6.03, 5.186], [3.781, 2.597, 9.151], [5.862, 8.164, 3.104], [10.579, 6.146, 8.934]]}}, "structure_relaxed_by_dft": {"cubic_cell_side_angstrom": 11.355, "positions_angstrom": {"O": [[10.054, 1.692, 3.384], [5.394, 6.327, 11.229], [7.632, 5.388, 0.037], [10.486, 3.682, 0.817], [0.723, 4.335, 2.814], [4.274, 5.077, 1.565], [3.708, 2.06, 2.324], [1.415, 10.804, 0.205], [10.402, 0.821, 11.222], [1.926, 6.423, 0.922], [1.899, 3.811, 0.681], [4.308, 3.738, 7.763], [10.655, 6.39, 1.925], [3.436, 1.555, 11.192], [10.574, 2.956, 9.437], [2.096, 5.044, 5.928], [8.587, 10.914, 2.924], [0.038, 8.386, 3.502], [7.911, 2.656, 10.198], [5.498, 1.901, 9.542], [11.185, 9.925, 9.463], [6.41, 4.343, 6.253], [4.937, 2.065, 4.883], [5.281, 10.163, 9.77], [1.083, 1.441, 2.126], [6.715, 0.558, 11.335], [6.36, 5.182, 8.699], [8.754, 6.625, 9.304], [5.466, 7.547, 8.917], [0.017, 7.572, 8.273], [4.5, 4.688, 4.302], [4.54, 6.122, 6.812], [5.848, 3.175, 0.516], [8.825, 10.142, 0.371], [5.399, 10.237, 4.268], [2.206, 7.01, 4.173], [8.089, 10.552, 8.951], [10.753, 3.598, 5.012], [9.973, 5.176, 7.277], [0.759, 4.786, 8.327], [6.741, 4.11, 2.897], [9.992, 9.783, 7.171], [3.305, 1.291, 7.669], [7.546, 10.84, 6.329], [3.519, 10.875, 2.315], [3.19, 0.217, 5.054], [6.67, 9.485, 1.754], [7.716, 2.405, 4.593], [9.003, 8.375, 2.355], [3.896, 4.018, 10.358], [4.172, 8.168, 1.88], [7.177, 8.359, 10.637], [6.247, 1.008, 2.886], [11.241, 6.335, 5.223], [6.443, 6.704, 2.37], [1.831, 2.552, 9.494], [8.401, 2.177, 1.318], [7.137, 8.399, 4.469], [4.826, 9.327, 7.008], [0.923, 11.165, 6.874], [1.622, 2.195, 4.722], [11.107, 8.802, 0.917], [0.987, 8.59, 5.929], [3.406, 8.073, 10.45], [4.692, 7.562, 4.527], [0.779, 2.644, 7.103], [7.534, 8.588, 7.221], [11.167, 5.657, 10.618], [2.35, 9.249, 8.304]], "Si": [[0.782, 7.571, 4.681], [0.637, 3.172, 8.653], [5.408, 4.886, 7.434], [8.439, 9.942, 7.434], [8.265, 9.723, 1.892], [6.508, 2.092, 10.8], [10.552, 7.959, 2.198]], "Ta": [[9.611, 2.5, 11.064], [6.131, 3.46, 4.627], [0.562, 9.371, 7.59], [0.188, 4.738, 6.218], [3.669, 3.386, 0.811], [4.55, 0.559, 3.65], [8.189, 1.424, 2.994], [0.442, 5.157, 1.027], [2.481, 0.629, 1.236], [6.353, 9.409, 5.872], [4.231, 8.913, 8.813], [10.962, 10.343, 11.186], [3.672, 6.996, 0.565], [2.067, 1.122, 6.282], [7.086, 10.223, 10.488], [6.313, 5.096, 1.338], [6.92, 6.563, 9.901], [0.292, 2.678, 3.526], [3.57, 6.018, 5.147], [3.762, 2.545, 9.124], [5.74, 8.277, 3.117], [10.516, 6.077, 8.877]]}}, "run_times": ["melt and quench on the learned potential PET-MAD-S 1.6 (with VASP's single points, to correct its pressure), 3 runs (98 to 102 atoms): 12,726 to 13,471 s each on 4 vCPUs (AMD EPYC).", "r²SCAN+rVV10 relaxation in VASP, 6 runs (98 to 102 atoms): 336 to 1,389 s each on 16 vCPUs (AMD EPYC, Intel Xeon).", "r²SCAN response to a field in VASP, 4 runs (98 to 102 atoms): 1,606 to 3,065 s each on 16 vCPUs (AMD EPYC, Intel Xeon).", "r²SCAN response to a field in VASP (again, by damped steps, as the Born charges had missed their sum rule), 2 runs (98 atoms): 2,196 to 5,161 s each on 16 vCPUs (AMD EPYC, Intel Xeon).", "r²SCAN+rVV10 force constants in VASP, 4 runs (98 to 102 atoms): 528 to 658 s each on 16 vCPUs (AMD EPYC, Intel Xeon).", "r²SCAN+rVV10 elastic constants in VASP, 6 runs (98 to 102 atoms): 761 to 1,243 s each on 16 vCPUs (AMD EPYC, Intel Xeon).", "HSE06 levels in VASP, 4 runs (98 to 102 atoms): 198 to 298 s each on 16 vCPUs (AMD EPYC, Intel Xeon).", "r²SCAN optical spectrum in VASP, 4 runs (98 to 102 atoms): 565 to 1,127 s each on 16 vCPUs (AMD EPYC, Intel Xeon).", "melt and quench on the learned potential PET-MAD-S 1.6, 3 runs (98 to 102 atoms): 3,609 to 7,725 s each on 4 vCPUs (AMD EPYC, Intel Xeon)."]}